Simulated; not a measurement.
{"formula": "SmAsO4", "space_group": "I4_1/amd", "property": "orbital make-up of the electronic states", "method": {"name": "r²SCAN, with Löwdin's projections of the states", "program": "our DFT code", "known_error": "In our tests on 61 crystals, our DFT code and VASP agreed within 0.05 eV on a centre and 1 point on a share nine times in ten, but another choice of orbitals often changes a share by 10 to 60% of itself, and typically moves a centre by 0.1 eV, or by 0.3 for an early metal's d and 0.7 for a metal's p."}, "notes": ["Our DFT code projects the states on free atoms' orbitals, made orthogonal by Löwdin's method, and our own script averages over energy, so counts and shares are approximate.", "A shell's centre is the mean energy of the middle 80% of its filled states, over all its element's atoms, and its marks are the means around their 10% and 90% points. Its count includes its share of the bonds, so a formally empty shell has one too.", "What a shell has below the lowest energy that is counted, as in the 2s bands of N, O and F, is left out, so its count can be short.", "Energies are from the valence-band top, and states are counted down to −12 eV, or −17 for As 4s. A shell may have gaps between its marks, so its centre is a mean and needn't be a level. Weight in a distant band can pull a mark far out, and the centre too.", "The shares of the highest filled and the lowest empty state are means over any states that are degenerate with them. Those within 0.3 eV can differ, since a flatter band nearby can outweigh that state.", "The d shell of Sm is wide enough to take in part of the neighbours' states, so its weight in the filled states can be too high.", "The remaining notes are on the crystal's structure and ground state.", "Sm is calculated as trivalent, with its 4f electrons held in the core, so their moment and levels are left out. Its PAW file is pslibrary's, regenerated with an added f projector that was set by agreement with VASP.", "Sm's empty 4f level may really lie below the conduction band, and narrow the gap.", "The gap in r²SCAN is usually too narrow, unless a real 4f level lies inside it."], "caution": "Some of these results are doubtful; see the notes after them.", "structure": {"origin_choice": 2, "cell": {"a": 7.204, "c": 6.389}, "sites": [["Sm", "4a", 0, 0.75, 0.125], ["As", "4b", 0, 0.25, 0.375], ["O", "16h", 0, 0.0706, 0.2048]], "relaxed_in": "r²SCAN", "starting_structure": "a calculated one from the Materials Project"}, "values": {"filled_shells": {"Sm 5d": {"electrons_per_atom": 1.1, "centre_eV": -2.62, "lower_mark_eV": -5.4, "upper_mark_eV": -0.9}, "As 4s": {"electrons_per_atom": 0.5, "centre_eV": -7.75, "lower_mark_eV": -8.1, "upper_mark_eV": -7.4}, "As 4p": {"electrons_per_atom": 1.2, "centre_eV": -4.27, "lower_mark_eV": -4.8, "upper_mark_eV": -3.1}, "O 2p": {"electrons_per_atom": 4.9, "centre_eV": -1.88, "lower_mark_eV": -5.0, "upper_mark_eV": -0.4}}, "shares_within_0.3_eV_of_the_valence_band_top_percent": {"O 2p": 98, "Sm 5d": 1, "the rest": 1}, "shares_within_0.3_eV_of_the_conduction_band_bottom_percent": {"As 4s": 26, "O 2p": 19, "Sm 5d": 7, "the rest": 48}, "shares_of_the_highest_filled_state_percent": {"O 2p": 99, "the rest": 1}, "shares_of_the_lowest_empty_state_percent": {"As 4s": 25, "O 2p": 17, "Sm 5d": 7, "the rest": 51}}, "ground_state": {"method": "r²SCAN", "program": "our DFT code", "energy_above_hull_meV_per_atom": 0, "magnetic_order_without_4f_moments": "none"}, "notes_on_the_results": {"notes": ["The rest of the states lies in shells that aren't named, such as most elements' outer s, or in no orbital, as between the atoms. At the conduction-band bottom it is so large that the named shells are a poor description. Most metals' empty p shells aren't projected on, so their neighbours' counts and shares take in part of that weight."]}, "run_times": {"this_property": ["Our DFT code, r²SCAN single point with density of states (12 atoms, 6×6×6 k-mesh, 12×12×12 k-mesh for the density of states): 12 s on 16 vCPUs (AMD EPYC)."]}}